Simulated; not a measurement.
{"formula": "Sc2Rh3O8", "space_group": "C2/m", "property": "band gap", "method": {"name": "HSE06, without phonons or spin–orbit coupling", "program": "dft", "known_error": "We have no test on such magnets, and in our tests on 44 magnetic insulators of 3d metals HSE06 missed the measured gap by 0.7 eV on average."}, "notes": ["In our tests on eight semiconductors of Ru or Ir, HSE06's gaps were 0.3 eV wider than measured on average, and r²SCAN's were the nearer in six.", "An atomic sphere holds only a third to three quarters of a 4d or 5d ion's spin.", "Coordinates of k are in the reciprocal axes of the conventional cell.", "The remaining notes are on the crystal's structure and ground state.", "Without a U, r²SCAN can turn an insulating oxide or halide with moments into a metal.", "r²SCAN can give a metal moments that are too large, or that the real one lacks, and can choose the wrong order."], "caution": "Some of these results are doubtful; see the notes after them.", "structure": {"cell": {"a": 10.533, "b": 5.937, "c": 5.05, "beta": 109.85}, "sites": [["Sc", "4i", 0.2746, 0, 0.8426], ["Rh", "2a", 0, 0, 0], ["Rh", "4h", 0, 0.2593, 0.5], ["O", "4i", 0.1063, 0, 0.4199], ["O", "4i", 0.3892, 0, 0.5897], ["O", "8j", 0.1226, 0.2309, 0.9064]], "relaxed_in": "r²SCAN", "starting_structure": "a calculated one from the Alexandria database"}, "values": {"band_gap_eV": 0.25, "gap_type": "direct", "valence_top_at": "zone-boundary point k = (0.5, 0.5, 0)", "conduction_bottom_at": "zone-boundary point k = (0.5, 0.5, 0)", "least_direct_gap_eV": 0.25, "sizes_of_the_largest_moments_within_atomic_spheres_μB": {"Rh": 0.27, "O": 0.12}}, "ground_state": {"method": "r²SCAN", "program": "dft", "energy_above_hull_meV_per_atom": 73, "band_gap_eV": 0.0, "magnetic_order": "ferromagnetic"}, "notes_on_the_results": {"notes": ["Both edges belong to the minority spin.", "HSE06 can hold up moments and open a false gap in a compound of a 4d or 5d metal that is really a metal, as many ruthenates and molybdates are."]}, "run_times": {"this_property": ["HSE06 single point with band energies, 2 runs (13 atoms, 135 k-points, spin-polarised): 67 s (bands at 13 k-points) and 73 s (bands at 8 k-points) on 16 vCPUs (AMD EPYC).", "PBEsol+U single point (13 atoms, 24 k-points, spin-polarised): 7 s on 4 vCPUs (AMD EPYC).", "HSE06 single point (13 atoms, 135 k-points, spin-polarised): 48 s on 16 vCPUs (AMD EPYC).", "Together these used 51 vCPU-minutes."]}}